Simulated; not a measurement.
{"formula": "SrMg11Ni", "space_group": "C2/m", "property": "electric field gradients and quadrupole couplings", "method": {"name": "r²SCAN", "program": "our DFT code", "known_error": "In our tests on 74 crystals, 83 quadrupole couplings of various elements lay typically 10% from the measured ones, and within 25% four times in five, though small ones can be far off."}, "notes": ["The gradients are for atoms at rest. Vzz is the tensor's principal value of largest size. A coupling is the size of eQVzz/h, for the isotope's tabulated quadrupole moment Q (Stone, IAEA, INDC(NDS)-0833, 2021). A site's number counts its element's sites in the structure's order.", "The gradient at Ni is less sure than the known error says. In our repeats of gradients over 0.3 × 10²¹ V/m² that passed our other checks, our DFT code's and VASP's sizes differed by over a quarter at 17 of 48 sites of Ni and 12 of 44 of Ir, against 4% of all others."], "caution": "Some of these results are doubtful; see the notes after them.", "values": {"sites": {"Sr": {"Vzz_1e21_V_per_m2": 1.35, "asymmetry": 0.52, "isotope": "87Sr", "quadrupole_coupling_size_MHz": 9.92, "highest_NQR_line_MHz": 1.62}, "Mg1": {"Vzz_1e21_V_per_m2": -1.19, "asymmetry": 0.04, "Vzz_axis": "towards a neighbouring Ni", "isotope": "25Mg", "quadrupole_coupling_size_MHz": 5.72, "highest_NQR_line_MHz": 1.72}, "Mg2": {"Vzz_1e21_V_per_m2": 0.49, "asymmetry": 0.38, "Vzz_axis": "at 85° to its shortest bond (to Mg)", "isotope": "25Mg", "quadrupole_coupling_size_MHz": 2.37, "highest_NQR_line_MHz": 0.692}, "Mg3": {"Vzz_1e21_V_per_m2": -1.02, "asymmetry": 0.53, "Vzz_axis": "at 17° to its shortest bond (to Ni)", "isotope": "25Mg", "quadrupole_coupling_size_MHz": 4.9, "highest_NQR_line_MHz": 1.4}, "Mg4": {"Vzz_1e21_V_per_m2": -0.49, "asymmetry": 0.81, "Vzz_axis": "at 71° to its shortest bond (to Mg)", "isotope": "25Mg", "quadrupole_coupling_size_MHz": 2.37, "highest_NQR_line_MHz": 0.647}, "Ni": {"Vzz_1e21_V_per_m2": -0.96, "asymmetry": 0.3, "isotope": "61Ni", "quadrupole_coupling_size_MHz": 3.77, "highest_NQR_line_MHz": 1.91}}}, "structure": {"cell": {"a": 5.709, "b": 14.452, "c": 7.725, "beta": 109.89}, "sites": [["Sr", "2a", 0, 0, 0], ["Mg", "2c", 0, 0, 0.5], ["Mg", "4e", 0.25, 0.25, 0], ["Mg", "8j", 0.0953, 0.3955, 0.2315], ["Mg", "8j", 0.188, 0.1705, 0.3632], ["Ni", "2d", 0, 0.5, 0.5]], "relaxed_in": "r²SCAN", "starting_structure": "a calculated one from the Alexandria database"}, "ground_state": {"method": "r²SCAN", "program": "our DFT code", "energy_above_hull_meV_per_atom": 44, "magnetic_order": "none"}, "notes_on_the_results": {"notes": ["At Sr and Ni, a coarser mesh of k-points may change the gradient by up to a quarter, or by 0.04 × 10²¹ V/m² where it is small.", "Where the asymmetry is near 1, Vzz's sign and axis say little."]}, "run_times": {"this_property": ["Our DFT code, r²SCAN single point with electric field gradients, 2 runs (13 atoms): 18 s (375 k-points) and 39 s (768 k-points) on 16 vCPUs (AMD EPYC)."]}}